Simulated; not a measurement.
{"formula": "Be2ZnH6", "space_group": "Ibam", "property": "relaxed structure and formation energy", "method": {"name": "r²SCAN", "program": "dft", "known_error": "On compounds other than oxides and halides in our tests, it missed measured formation enthalpies by 0.06 eV per atom and volumes by 1.6% on average. Its competing phases and elements may have used any of our builds. Put on one zero, their energies agreed within 0.13 meV per atom in nine of ten, but about one magnetic run in fifty ended in another state."}, "notes": ["A learned potential took the relaxation's first steps, and DFT finished it. No distortion of lower symmetry was looked for, except any that an order of spins or orbitals brings, so the crystal may be unstable against one.", "The hull is built from a list of measured and predicted phases of these elements, in the same method. Most of those were relaxed by a learned potential and then loosely by DFT, which in a few left the potential's cell as it was.", "The formation energy leaves out zero-point energy, which matters with so much hydrogen.", "A label such as H1 counts that element's sites, in the structure's order.", "The formation energy is relative to hcp Be, hcp Zn and H₂ molecules.", "Our list of phases has no other structure of this formula, so none was compared.", "The gap in r²SCAN is typically 20 to 30% too narrow, by our tests."], "values": {"formation_energy_eV_per_atom": -0.03, "energy_above_hull_meV_per_atom": 31, "cohesive_energy_eV_per_atom": 2.59, "band_gap_eV": 5.17, "gap_is_direct": false, "least_direct_gap_eV": 5.26, "density_g_per_cm3": 1.86, "volume_Å3_per_atom": 8.87, "magnetic_order": "none", "dimensions_of_bonding": 3, "is_polar": false, "nearest_neighbours_Å": {"Be–H": 1.43, "Zn–H": 1.64}, "neighbours": {"Be": "4 H (1 at 1.43 and 3 at 1.44 Å) [BeH₄ tetrahedron]", "Zn": "4 H at 1.64 Å [ZnH₄ tetrahedron, angles 101 to 116°]", "H1": "2 Be at 1.43 and 1.44 Å (123° apart)", "H2": "1 Be at 1.44 Å and 1 Zn at 1.64 Å"}, "shortest_distances_of_other_pairs_Å": {"Be–Be": 2.52, "Be–Zn": 2.69}, "lowest_mixture_of_other_formulas": [{"formula": "BeH2", "space_group": "Ibam", "share_of_atoms": 0.667, "formation_energy_eV_per_atom": -0.09, "structure_is_from": "the Materials Project"}, {"formula": "H2", "share_of_atoms": 0.222}, {"formula": "Zn", "share_of_atoms": 0.111}], "energy_above_that_mixture_meV_per_atom": 31}, "structure": {"cell": {"a": 4.137, "b": 9.422, "c": 8.192}, "sites": [["Be", "8j", 0.1463, 0.1735, 0], ["Zn", "4a", 0, 0, 0.25], ["H", "8j", 0.1989, 0.8094, 0], ["H", "16k", 0.2479, 0.4025, 0.3567]], "relaxed_in": "r²SCAN", "before_relaxation": {"source": "a calculated one from the Alexandria database", "space_group": "Ibam", "cell": {"a": 4.087, "b": 9.389, "c": 8.182}, "sites": [["Be", "8j", 0.1464, 0.1742, 0], ["Zn", "4a", 0, 0, 0.25], ["H", "8j", 0.2049, 0.8127, 0], ["H", "16k", 0.2397, 0.4012, 0.3569]]}}, "notes_on_the_results": {"notes": ["Through its 4 H, Be shares corners with 2 Be (Be–H–Be 123°) and 2 Zn. Through its 4 H, Zn shares corners with 4 Be.", "No moments survive from a start with parallel spins.", "The band gap is indirect, from a point near k = (0, 0, 0.28) to the zone-boundary point k = (0, 1, 0). The least direct gap lies at the zone-boundary point k = (0, 1, 0). Here k is in the reciprocal axes of the conventional cell."]}, "run_times": {"relaxation_and_ground_state": ["The learned potential PET-MAD, first guess at the structure, which DFT may not use (18 atoms): 12 s on 4 vCPUs (AMD EPYC).", "r²SCAN single point, 2 runs (18 atoms): 12 s (72 k-points, spin-polarised) and 12 s (288 k-points) on 4 vCPUs (Intel Xeon).", "r²SCAN relaxation (18 atoms, 72 k-points, 6 steps): 14 s on 4 vCPUs (Intel Xeon).", "r²SCAN single point with band energies (18 atoms, 72 k-points, bands at 101 k-points): 4 s on 16 vCPUs (Intel Xeon).", "r²SCAN single point with band energies, 2 runs (18 atoms, 72 k-points): 6 s (bands at 25 k-points) and 8 s (bands at 7 k-points) on 4 vCPUs (Intel Xeon).", "Together these used 5.3 vCPU-minutes."]}}